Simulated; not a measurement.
{"formula": "NaCaLaCl6", "space_group": "P-31c", "property": "effective masses", "method": {"name": "r²SCAN+rVV10 without spin–orbit coupling or phonons, as the bare bands' conductivity masses, averaged over each edge's carriers at 300 K", "program": "The DFT code and BoltzTraP2 26.3.1"}, "notes": ["A carrier's mass is the harmonic mean over directions.", "The distance to the next band is the least at one k-point, among the states within 0.1 eV of the edge.", "A density-of-states mass gives the effective density of states at 300 K, and can lie under the conductivity mass where a band isn't parabolic.", "Values are capped at 50 mₑ. A heavier mass is only rough, and the interpolation's noise can make it far too light.", "The remaining notes are on the crystal's structure and ground state.", "The gap of a halide in r²SCAN+rVV10 is typically 25 to 35% too narrow, by our tests."], "caution": "Some of these results are doubtful; see the notes after them.", "values": {"electron_mass_mₑ": "over 50", "electron_masses_by_direction_mₑ": {"in the ab plane": "over 50", "along c": "over 50"}, "electron_density_of_states_mass_mₑ": 44, "effective_density_of_conduction_states_at_300_K_per_cm3": 7.3e+21, "conduction_bottom_at": "L", "distance_to_the_next_conduction_band_eV": 0.0, "hole_mass_mₑ": 2.7, "hole_masses_by_direction_mₑ": {"in the ab plane": 7.4, "along c": 1.2}, "hole_density_of_states_mass_mₑ": 3.6, "effective_density_of_valence_states_at_300_K_per_cm3": 1.7e+20, "valence_top_at": "Γ", "distance_to_the_next_valence_band_eV": 0.0}, "structure": {"cell": {"a": 7.081, "c": 11.851}, "sites": [["Na", "2b", 0, 0, 0], ["Ca", "2c", "1/3", "2/3", 0.25], ["La", "2d", "2/3", "1/3", 0.25], ["Cl", "12i", 0.0076, 0.346, 0.1251]], "relaxed_in": "r²SCAN+rVV10", "starting_structure": "a calculated one from the Alexandria database"}, "ground_state": {"method": "r²SCAN+rVV10", "program": "dft", "energy_above_hull_meV_per_atom": 74, "magnetic_order": "none"}, "notes_on_the_results": {"notes": ["Electrons, whose edge lies at L: 380 mₑ in the ab plane and 1300 along c, with a harmonic mean of 500. Their density-of-states mass, with all bands and valleys, is 44.1 mₑ. Two bands meet at the edge, to within 5 meV.", "HSE06 puts the conduction bottom at M, so the electrons' masses may differ from these."], "on_the_method": {"known_error": "We have no test on bands as narrow as its electrons', whose masses depend strongly on the functional, and whose real carriers often hop as small polarons, while in our tests the holes' masses of nine semiconductors were 13% off HSE06's."}}, "run_times": {"this_property": ["r²SCAN+rVV10 single point with band energies, 5 runs (18 atoms, 32 k-points): from 6 s (bands at 24 k-points) to 36 s (bands at 320 k-points) on 16 vCPUs, summing to 2.0 min.", "r²SCAN+rVV10 single point with band energies (18 atoms, 32 k-points, bands at 1 k-point): 16 s on 4 vCPUs (Intel Xeon).", "BoltzTraP2, band interpolation and Boltzmann transport (18 atoms, 25 bands, 304 irreducible k-points): 6 s on 4 vCPUs (AMD EPYC).", "Together these used 33 vCPU-minutes."]}}